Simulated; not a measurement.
{"formula": "AgCd2AlO4", "space_group": "I-42m", "property": "point defect", "of": {"defect": "Sm on Cd's site"}, "method": {"name": "HSE06 supercell at one k-point, with the atoms held where r²SCAN left them after a search in PBEsol, and corrected for its size, with the 4f electrons of Sm held in the core, as many as Sm³⁺ has", "program": "VASP 6.6.1, with our DFT code for the band gap and the permittivities, and pydefect 0.10.1 for the correction", "known_error": "This sort of defect wasn't checked systematically, but donors' levels deeper than 0.1 eV were 0.3 eV from measured ones on average, and anion vacancies' 0.5 eV; any level at which the 4f shell of Sm gains or loses an electron is missing, and so is any charge that needs one."}, "notes": ["Charges from +1 to −1 were calculated, in a supercell of 64 atoms whose images lie 10.2 Å apart. There, at one mean-value k-point, away from Γ, VASP relaxed ten defect structures with PBEsol, and then, with r²SCAN, the best at each charge that the defect held. A relaxation stops, often at its first step in the second functional, once it is predicted to gain under 4 meV more in the first or 8 meV in the second, and that gain is counted. One that runs out of steps may have up to 50 meV left. The size correction (after Kumagai and Oba) uses a static permittivity of 9.7 to 19.1 by axis.", "Only the nearest neighbours are listed, so longer bonds may be left out.", "A shallow level's depth isn't the hybrid's own, since the model takes its mass and permittivity from the study in r²SCAN.", "The remaining notes are on the crystal's structure and ground state.", "r²SCAN puts Cu's and Ag's filled d levels too high, so such a compound's gap is typically 0.8 to 1.5 eV too narrow, and can close."], "caution": "Some of these results are doubtful; see the notes after them.", "values": {"host_band_gap_eV": 1.36, "stable_charges": [1, 0], "transition_levels": [{"charges": "+1/0", "above_valence_band_eV": 1.34, "below_conduction_band_eV": 0.02, "kind": "shallow donor"}]}, "structure": {"cell": {"a": 5.116, "c": 8.756}, "sites": [["Ag", "2a", 0, 0, 0], ["Cd", "4d", 0, 0.5, 0.25], ["Al", "2b", 0, 0, 0.5], ["O", "8i", 0.2011, 0.2011, 0.3854]], "relaxed_in": "r²SCAN", "starting_structure": "a calculated one from the Alexandria database"}, "ground_state": {"method": "r²SCAN", "program": "our DFT code", "energy_above_hull_meV_per_atom": 93, "magnetic_order": "none"}, "notes_on_the_results": {"notes": ["VASP then ran HSE06 on two of the defect's structures and on the perfect cell, with the atoms held. Those are the states that were stable in r²SCAN or might become so, and the hybrid hasn't tested any other charge. The valence-band top is the perfect cell's highest level, moved by r²SCAN's step from its k-point to the true top, and the gap of 1.4 eV is HSE06's by our DFT code.", "As the Fermi level rises through the gap, the defect's charge goes from +1 to 0. (+1/0) is shallow: no deeper state of its electron was found, and a hydrogen-like model with a calculated band mass of 0.24 free-electron masses binds it by roughly 0.022 eV. No negative state was found to be stable in the gap.", "Counting from the valence-band top, the study from r²SCAN's energies, in the same gap, has (+1/0) shallow, about 0.022 eV from the conduction-band bottom by a hydrogen-like model.", "At a charge of +1, it has 4 O at 2.22 Å, where Cd had 4 O at 2.19 Å.", "In HSE06 some of the charge is in a band at a charge of 0, so that state is left out.", "The 4f electrons of Sm are held in the core, so any band edge, level or trapping that they would bring is left out. At a charge of −1 the extra electrons spread widely from each of the search's usual starting structures that settled in PBEsol, whose conduction band lies too low. So four distorted starting structures were relaxed again at a k-point where that band lies 0.90 eV higher. None gave a settled structure with those electrons localised in the gap. A DX centre isn't ruled out.", "These further numbers aren't settled. A state at a charge of 0 isn't counted, since some of the charge is in a band. If it is counted, then by HSE06's own states, at +1 and 0, (+1/0) lies 0.69 eV inside the conduction band. The energy of so spread an electron depends on the cell. At its one k-point, the perfect crystal's lowest empty level lies 0.80 eV above the conduction-band bottom, and the electron gains up to 0.14 eV by exchange with itself."]}, "run_times": {"this_property": ["Our DFT code, r²SCAN single point (8 atoms, 75 k-points): 6 s on 4 vCPUs (AMD EPYC).", "Our DFT code, HSE06 single point with band energies (8 atoms, 147 k-points, bands at 2 k-points): 8.9 min on 16 vCPUs (AMD EPYC).", "Our DFT code, r²SCAN single point with band energies (8 atoms, 6×6×6 k-mesh, bands at 4 k-points): 7 s on 4 vCPUs (AMD EPYC).", "Our DFT code, r²SCAN DFPT Γ-point phonons, permittivity and Born charges with their ground state (8 atoms, 300 k-points, 9×9×9 k-mesh for the density and further k-points of its own for the field's response): 67 s on 16 vCPUs (AMD EPYC).", "Our DFT code, r²SCAN DFPT Γ-point phonons with their ground state (8 atoms, 12×12×12 k-mesh): 79 s on 16 vCPUs (AMD EPYC).", "pydefect, finite-size charge corrections, 10 runs: 2 to 3 s each on 4 vCPUs (AMD EPYC), summing to 22 s.", "Its runs, timed or not, include those on the perfect crystal, and the semilocal search for the defect's structures."]}}